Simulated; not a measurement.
{"formula": "CaSiO3", "space_group": "C2/c", "property": "point defect", "of": {"defect": "La on Ca's site", "site": ["Ca", "4a", 0, 0, 0]}, "method": {"name": "HSE06 supercell at one k-point, with the atoms held where r²SCAN left them after a search in PBEsol, and corrected for its size", "program": "VASP 6.6.1, with our DFT code for the band gap and the permittivities, and pydefect 0.10.1 for the correction", "known_error": "Twenty donors' levels were 0.13 eV from measured ones on average, but the eight deeper than 0.1 eV were 0.3 off and the worst 1.2."}, "notes": ["This La has its usual valence at a charge of +1, so at −1 the last electrons may be trapped on the host's atoms beside it. Only the nearest neighbours are listed, so longer bonds may be left out.", "The remaining notes are on the crystal's structure and ground state.", "A real form can lie above another if it is made at high pressure or temperature. DFT can also misrank two forms, as r²SCAN puts rutile above anatase, and hcp Co above bcc.", "The gap in r²SCAN is typically 20 to 30% too narrow, by our tests."], "caution": "Some of these results are doubtful; see the notes after them.", "structure": {"cell": {"a": 6.826, "b": 11.846, "c": 19.59, "beta": 90.65}, "sites": [["Ca", "4a", 0, 0, 0], ["Ca", "4e", 0, 0.0045, 0.25], ["Ca", "4e", 0, 0.3288, 0.25], ["Ca", "4e", 0, 0.6578, 0.25], ["Ca", "8f", 0.0111, 0.3355, 0.5004], ["Si", "8f", 0.0933, 0.1703, 0.6279], ["Si", "8f", 0.2016, 0.2027, 0.1222], ["Si", "8f", 0.2066, 0.4615, 0.1249], ["O", "8f", 0.0517, 0.0574, 0.8739], ["O", "8f", 0.0561, 0.2815, 0.8748], ["O", "8f", 0.1096, 0.3327, 0.1237], ["O", "8f", 0.1452, 0.1491, 0.1936], ["O", "8f", 0.1523, 0.1546, 0.0479], ["O", "8f", 0.1547, 0.4876, 0.6974], ["O", "8f", 0.1581, 0.4849, 0.5524], ["O", "8f", 0.1911, 0.1721, 0.7022], ["O", "8f", 0.2009, 0.1703, 0.5565]], "relaxed_in": "r²SCAN", "starting_structure": "a measured one from the Crystallography Open Database"}, "values": {"host_band_gap_eV": 6.54, "stable_charges": null, "transition_levels": [{"charges": "+1/-1", "above_valence_band_eV": null, "below_conduction_band_eV": null}]}, "ground_state": {"method": "r²SCAN", "program": "our DFT code", "energy_above_hull_meV_per_atom": 17, "magnetic_order": "none"}, "notes_on_the_results": {"notes": ["Charges from +1 to −1 were calculated, in a supercell of 180 atoms whose images lie 11.8 Å apart. There, at one mean-value k-point, away from Γ, VASP relaxed 13 defect structures with PBEsol, and then, with r²SCAN, the best at each charge that the defect held. A relaxation stops, often at its first step in the second functional, once it is predicted to gain under 4 meV more in the first or 8 meV in the second, and that gain is counted. One that runs out of steps may have up to 50 meV left. The size correction (after Kumagai and Oba) uses a static permittivity of 7.6 to 10.1 by axis. Of three sites it is on the one that is lowest at a charge of +1, by 0.01 and 0.01 eV in PBEsol. Its other charges were started only there, and on another site its levels may differ. Of the five sites that Ca has, only three were calculated.", "VASP then ran HSE06 on three of the defect's structures and on the perfect cell, with the atoms held. Those are the states that were stable in r²SCAN or might become so, with any other spin that lay lowest in PBEsol but that neither of the two could hold, and the hybrid hasn't tested any other charge. The valence-band top is the perfect cell's highest level, moved by r²SCAN's step from its k-point to the true top, and the gap of 6.5 eV is HSE06's by our DFT code.", "The study in r²SCAN has these doubts. At a charge of 0 the electron settles on La, whose empty 4f levels r²SCAN puts too low, so that charge's energy and levels aren't settled. Whether a charge more negative than 0 is stable isn't known, since that turns on an energy that this method can't give. The hybrid ran only on its structures, so a level beside a charge of 0 isn't settled here either.", "As the Fermi level rises through the gap, the defect's charge seems to go from +1 to −1. (+1/−1) isn't settled: at a charge of 0, the study in r²SCAN, with self-interaction taken out, traps its electron, and the hybrid binds it less than that study does, and by under 0.6 eV if at all, on a structure from that study. Whatever that state's energy, the charges +1 and −1 cross 5.92 eV above the valence-band top and 0.62 eV below the conduction-band bottom, so the donor level is at least that deep. The charge of −1 may not be stable at all, since the state at a charge of 0 may lie lower.", "Counting from the valence-band top, the study from r²SCAN's energies, in the same gap, has (+1/0) at 5.21 eV; (0/−1) unsettled at 6.47 eV. That study's energy at a charge of 0 isn't plain r²SCAN's, whose self-interaction tends to spread a carrier. The trapped electron's energy is taken from its orbital, as calculated in the same structure without that carrier. Not all of that study's levels are settled.", "At a charge of +1, it has 8 O at 2.37 to 2.63 Å, where Ca had 8 O at 2.30 to 2.67 Å. At a charge of −1, it has 7 O at 2.12 to 2.78 Å, where Ca had 8 O at 2.30 to 2.67 Å (of which 1 O is now 2.64 Å away), and lies 0.4 Å off the site, and one O atom has moved 1.0 Å off its site.", "With self-interaction taken out, the study in r²SCAN traps an electron 1.33 eV from the conduction-band bottom, at a charge of 0. Methods can differ by half an eV or more on such a carrier, even on one structure.", "Where La has a partly filled d or f shell, its levels are less sure, since its structures and spins come from semilocal functionals, and a hybrid too can misplace such a shell. At a charge of −1 the extra electrons spread widely from each of the search's usual starting structures that settled in PBEsol, whose conduction band lies too low. So four distorted starting structures were relaxed again at a k-point where that band lies 0.48 eV higher. The lowest structure that kept those electrons localised was relaxed in r²SCAN at the usual k-point, and kept them there too.", "These further numbers aren't settled. A state at a charge of 0 isn't counted, since a carrier is bound less than in r²SCAN with its self-interaction taken out. If it is counted, then by HSE06's own states, at +1, 0 and −1, (+1/0) lies 0.32 eV inside the conduction band.", "HSE06 often makes so wide a gap too narrow, by a few tenths of an eV or, in the widest, by over 2 eV, so levels may lie further from one edge or both than is given, and one just inside the true gap may be missed.", "The remaining notes are on the crystal's structure and ground state.", "The crystal lies 17 meV per atom above another structure of this formula, a measured one (COD 9005777) in space group P-1."]}, "run_times": {"this_property": ["Our DFT code, r²SCAN single point (60 atoms, 12 k-points): 9 s on 16 vCPUs (AMD EPYC).", "Our DFT code, HSE06 single point (60 atoms, 9 k-points): 1.7 min on 32 vCPUs (AMD EPYC).", "Our DFT code, r²SCAN single point with band energies (60 atoms, 30 k-points, bands at 4 k-points): 29 s on 16 vCPUs (AMD EPYC).", "Our DFT code, r²SCAN DFPT Γ-point phonons, permittivity and Born charges with their ground state (60 atoms, 12 k-points, further k-points of its own for the field's response): 4.5 min on 16 vCPUs (AMD EPYC).", "pydefect, finite-size charge corrections, 22 runs: 2 to 5 s each on 4 vCPUs (AMD EPYC), summing to 78 s.", "Its runs, timed or not, include those on the perfect crystal, and the semilocal search for the defect's structures."]}}